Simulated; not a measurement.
{"formula": "SrZnOSe", "space_group": "P6_3mc", "property": "electric field gradients and quadrupole couplings", "method": {"name": "r²SCAN", "program": "dft", "known_error": "In our tests on 74 crystals, 83 quadrupole couplings of various elements lay typically 10% from the measured ones, and within 25% four times in five, though small ones can be far off."}, "notes": ["The gradients are for atoms at rest. Vzz is the tensor's principal value of largest size. A coupling is the size of eQVzz/h, for the isotope's tabulated quadrupole moment Q (Stone, IAEA, INDC(NDS)-0833, 2021).", "The remaining notes are on the crystal's structure and ground state.", "The gap in r²SCAN is typically 20 to 30% too narrow, by our tests."], "values": {"sites": {"Sr": {"Vzz_1e21_V_per_m2": 9.85, "asymmetry": 0.0, "isotope": "87Sr", "quadrupole_coupling_size_MHz": 72.7, "highest_NQR_line_MHz": 12.1}, "Zn": {"Vzz_1e21_V_per_m2": -7.12, "asymmetry": 0.0, "Vzz_axis": "along c (towards a neighbouring O)", "isotope": "67Zn", "quadrupole_coupling_size_MHz": 21.0, "highest_NQR_line_MHz": 6.3}, "O": {"Vzz_1e21_V_per_m2": 5.53, "asymmetry": 0.0, "isotope": "17O", "quadrupole_coupling_size_MHz": 3.42, "highest_NQR_line_MHz": 1.03}, "Se": {"Vzz_1e21_V_per_m2": -9.12, "asymmetry": 0.0}}}, "structure": {"cell": {"a": 4.02, "c": 11.805}, "sites": [["Sr", "2b", "1/3", "2/3", 0], ["Zn", "2a", 0, 0, 0.2187], ["O", "2a", 0, 0, 0.0588], ["Se", "2b", "1/3", "2/3", 0.2977]], "relaxed_in": "r²SCAN", "starting_structure": "a calculated one, made by putting other elements into a structure from the Materials Project or the Crystallography Open Database and relaxing it with the learned potential PET-OMat"}, "ground_state": {"method": "r²SCAN", "program": "dft", "energy_above_hull_meV_per_atom": 0, "magnetic_order": "none"}, "run_times": {"this_property": ["r²SCAN single point with electric field gradients (8 atoms, 324 k-points): 7 s on 4 vCPUs (AMD EPYC)."]}}